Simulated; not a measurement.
{"formula": "Li5TcN4", "space_group": "Pmmn", "property": "electric field gradients and quadrupole couplings", "method": {"name": "r²SCAN", "program": "dft", "known_error": "In our tests on 74 crystals, 83 quadrupole couplings of various elements lay typically 10% from the measured ones, and within 25% four times in five, though small ones can be far off."}, "notes": ["The gradients are for atoms at rest. Vzz is the tensor's principal value of largest size. A coupling is the size of eQVzz/h, for the isotope's tabulated quadrupole moment Q (Stone, IAEA, INDC(NDS)-0833, 2021). A site's number counts its element's sites in the structure's order.", "The remaining notes are on the crystal's structure and ground state.", "The gap in r²SCAN is typically 20 to 30% too narrow, by our tests."], "structure": {"origin_choice": 2, "cell": {"a": 6.568, "b": 6.653, "c": 4.857}, "sites": [["Li", "2a", 0.25, 0.25, 0.1967], ["Li", "8g", 0.0116, 0.5504, 0.2551], ["Tc", "2b", 0.25, 0.75, 0.7774], ["N", "4e", 0.25, 0.522, 0.9803], ["N", "4f", 0.5205, 0.25, 0.4256]], "relaxed_in": "r²SCAN", "starting_structure": "a guess, made by putting other elements into another crystal's structure, and relaxing or resizing it with learned potentials"}, "values": {"sites": {"Li1": {"Vzz_1e21_V_per_m2": -0.025, "asymmetry": 0.61, "isotope": "7Li", "quadrupole_coupling_size_MHz": 0.024, "highest_NQR_line_MHz": 0.013}, "Li2": {"Vzz_1e21_V_per_m2": 0.143, "asymmetry": 0.66, "isotope": "7Li", "quadrupole_coupling_size_MHz": 0.138, "highest_NQR_line_MHz": 0.074}, "Tc": {"Vzz_1e21_V_per_m2": 4.24, "asymmetry": 0.42, "isotope": "99Tc", "quadrupole_coupling_size_MHz": 13.2, "highest_NQR_line_MHz": 2.17}, "N1": {"Vzz_1e21_V_per_m2": 1.1, "asymmetry": 0.13, "Vzz_axis": "at 48° to its shortest bond (to Tc)", "isotope": "14N", "quadrupole_coupling_size_MHz": 0.542, "highest_NQR_line_MHz": 0.423}, "N2": {"Vzz_1e21_V_per_m2": -0.63, "asymmetry": 0.67, "Vzz_axis": "along c", "isotope": "14N", "quadrupole_coupling_size_MHz": 0.311, "highest_NQR_line_MHz": 0.286}}}, "ground_state": {"method": "r²SCAN", "program": "dft", "energy_above_hull_meV_per_atom": 0, "magnetic_order": "none"}, "notes_on_the_results": {"notes": ["By Löwdin's projections, N1's p orbital along the axis of Vzz holds 1.44 electrons, and the two across it 1.50 each on average; N2's p orbital along the axis of Vzz holds 1.49 electrons, and the two across it 1.46 each on average. These counts move charge from anions to cations, so they compare only between sites with like neighbours, and to about 0.03 electron. In our tests an imbalance of under 0.2 electron followed the gradient poorly."]}, "run_times": {"this_property": ["r²SCAN single point with electric field gradients (20 atoms, 200 k-points): 10 s on 4 vCPUs (Intel Xeon).", "r²SCAN single point (20 atoms, 200 k-points): 15 s on 4 vCPUs (Intel Xeon).", "Together these used 1.7 vCPU-minutes."]}}